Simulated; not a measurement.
{"formula": "YRhPO", "space_group": "P4/nmm", "property": "magnetic moments under pressure", "method": {"name": "r²SCAN, from cells of slightly less and more volume with the shape and atoms relaxed, at 0 K", "program": "dft", "known_error": "In our tests of r²SCAN on three strongly magnetic metals, the net moment's fall with pressure was within 12% of the measured one in two of them, but three times too small in YFe₂, and in 29 crystals whose d ln m/d ln V was 1 or more, another meta-GGA found no magnetic order in half, and typically differed by a factor of two in the rest."}, "caution": "Some of these results are doubtful; see the notes after them.", "structure": {"origin_choice": 2, "cell": {"a": 3.942, "c": 8.018}, "sites": [["Y", "2c", 0.25, 0.25, 0.3659], ["Rh", "2a", 0.75, 0.25, 0], ["P", "2c", 0.25, 0.25, 0.8437], ["O", "2b", 0.75, 0.25, 0.5]], "relaxed_in": "r²SCAN", "starting_structure": "a calculated one from the Alexandria database"}, "values": {"log_moment_slope_with_log_volume": null, "hydrostatic_bulk_modulus_GPa": 104}, "ground_state": {"method": "r²SCAN", "program": "dft", "energy_above_hull_meV_per_atom": 20, "magnetic_order": "antiferromagnetic", "kind_of_order_is_decided_in_this_method": false}, "notes_on_the_results": {"notes": ["With 2% less and more volume (steps of 0.02 in ln V), and the shape and atoms relaxed, in the same magnetic order, the pressure changes by +2.01 and −2.16 GPa, which is a bulk modulus of 104 GPa. Each 1% of volume changes a by 0.33% and c by 0.34%.", "The moments are lost when squeezed, so no slope is given. From the squeezed cell to the stretched one, the integral of the spin density's size is 0.023, 0.073 and 0.086 μB per atom.", "Its elastic constants didn't settle whether the structure is mechanically stable, and these results are for it with its symmetry kept.", "The remaining notes are on the crystal's structure and ground state.", "The magnetic order is undecided, since the lowest states are too close to rank with confidence. DFT often gives a metal weak moments that the real one lacks, so this one's may not be real."]}, "run_times": {"this_property": ["r²SCAN relaxation in a fixed cell, 9 runs (16 atoms, 507 k-points, spin-polarised): from 18 s (2 steps) to 55 s (3 steps) on 16 vCPUs, summing to 5.0 min."]}}